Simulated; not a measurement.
{"formula": "BaPd2GaSb", "space_group": "P4/nmm", "property": "Bader charges", "method": {"name": "r²SCAN, with Bader's analysis of the density", "program": "our DFT code", "known_error": "In our tests on over 100 crystals, our DFT code's and VASP's mean charges of an element differed by 0.01 e in the median, and by about 0.3 e at most, in perchlorates, where our DFT code's match a calculation with all the electrons."}, "notes": ["Sites are numbered by element in the order of the structure's list, and are given only where an element's atoms differ by 0.05 e or more.", "A Bader charge is not an oxidation state: in a salt it's usually smaller, and in an alloy it also counts how the atoms share the space.", "Our own script averages the atoms' charges, and gives any maximum of the density on a bond between two like atoms of a non-metal or metalloid to those atoms.", "Electrons between the atoms, as in an electride, count as an atom's unless the density has a maximum there.", "The values leave out spin–orbit coupling."], "values": {"mean_charges_e": {"Ba": 1.27, "Pd": -0.69, "Ga": 0.26, "Sb": -0.15}, "charges_of_unlike_sites_e": {"Pd1": -0.51, "Pd2": -0.87}, "mean_basin_volumes_Å3": {"Ba": 25.4, "Pd": 22.6, "Ga": 17.9, "Sb": 26.2}}, "structure": {"origin_choice": 2, "cell": {"a": 4.703, "c": 10.373}, "sites": [["Ba", "2c", 0.25, 0.25, 0.2489], ["Pd", "2a", 0.75, 0.25, 0], ["Pd", "2c", 0.25, 0.25, 0.6003], ["Ga", "2b", 0.75, 0.25, 0.5], ["Sb", "2c", 0.25, 0.25, 0.8671]], "relaxed_in": "r²SCAN", "starting_structure": "a calculated one from the Open Quantum Materials Database"}, "ground_state": {"method": "r²SCAN", "program": "our DFT code", "energy_above_hull_meV_per_atom": 90, "magnetic_order": "none"}, "run_times": {"this_property": ["Our DFT code, r²SCAN single point with Bader charges (10 atoms, 384 k-points): 27 s on 4 vCPUs (AMD EPYC)."]}}